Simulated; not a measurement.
{"formula": "C13H10N4S", "space_group": "C2/c", "property": "refractive index and optical absorption", "method": {"name": "r²SCAN+rVV10 by independent particles, moved to HSE06's gap, without excitons, local fields, phonons or spin–orbit coupling", "program": "dft", "known_error": "In our tests on three crystals of molecules or rare-gas atoms the refractive index was 6 to 9% too high, partly because their relaxed cells are denser than the measured ones."}, "notes": ["Local fields, which are strong in a molecule or a molecular ion, would lower the index most along its bonds, and can halve the birefringence.", "The onsets rest on HSE06's gap, which is too narrow in such crystals, and leave out excitons, which lower a real edge and so take back much of that error, or reverse it. In our two tests, that gap lay 0.3 and 0.4 eV above the measured edge of absorption."], "caution": "Some of these results are doubtful; see the notes after them.", "structure": {"cell": {"a": 14.686, "b": 11.806, "c": 6.744, "beta": 95.74}, "sites": [["C", "4e", 0, 0.0044, 0.25], ["C", "8f", 0.0772, 0.3468, 0.9336], ["C", "8f", 0.1035, 0.2616, 0.8091], ["C", "8f", 0.1385, 0.434, 0.9844], ["C", "8f", 0.1887, 0.2608, 0.736], ["C", "8f", 0.2246, 0.434, 0.9152], ["C", "8f", 0.2497, 0.3477, 0.791], ["H", "8f", 0.0116, 0.343, 0.9934], ["H", "8f", 0.1196, 0.5006, 0.0828], ["H", "8f", 0.1821, 0.1527, 0.2586], ["H", "8f", 0.2066, 0.1917, 0.6416], ["H", "8f", 0.2264, 0, 0.0398], ["N", "8f", 0.0456, 0.1662, 0.7654], ["N", "8f", 0.0764, 0.0621, 0.7753], ["S", "4e", 0, 0.1475, 0.25]], "relaxed_in": "r²SCAN+rVV10", "starting_structure": "a measured one from the Crystallography Open Database"}, "values": {"refractive_index_at_long_wavelengths": 1.9, "electronic_permittivity": 3.6, "refractive_index_at_589_nm": 2.03, "refractive_index_at_589_nm_by_polarisation": {"along c": 1.71, "along b": 2.11, "perpendicular to the bc plane": 2.23}, "birefringence_at_long_wavelengths": 0.356, "birefringence_at_589_nm": 0.519, "abbe_number": null, "onset_of_direct_absorption_at_1_per_μm_eV": 2.28, "onset_above_band_gap_eV": 0.02, "onset_of_direct_absorption_at_10_per_μm_eV": 2.68, "direct_absorption_at_589_nm_per_μm": 0, "efficiency_of_an_ideal_solar_cell_0.5_μm_thick_by_direct_absorption_percent": 12.1}, "ground_state": {"method": "r²SCAN+rVV10", "program": "dft", "energy_above_hull_meV_per_atom": 317, "magnetic_order": "none"}, "notes_on_the_results": {"notes": ["Every transition is moved up by 0.71 eV, which makes the least direct gap 2.26 eV, as in HSE06. That is also its band gap, to within 0.02 eV.", "The transition across r²SCAN+rVV10's least direct gap, at Γ, is weak: its Kane energy 2|p|²/m is 0.09 eV, as a mean over polarisations. The first transition at that point whose mean Kane energy is 1 eV or more lies 1.62 eV higher.", "Some polarisation reaches 1 per μm at 2.26 eV, but from 2.90 to 3.81 eV none does, and only at 3.91 eV do they all. The first polarisation lies at 26° from a and the last at 15° from c, 85° apart. In between, the strongest absorption falls back to 0.00 per μm, at 3.11 eV.", "Up to 9 eV, the mean ε₂, smoothed by 0.1 eV, has peaks of 1.1 at 2.7 eV, 3.4 at 4.5 eV, 4.9 at 5.5 eV and 5.8 at 6.2 eV.", "The mean index rises by 0.1261 from 656 to 486 nm, for an Abbe number of 8.2, which doesn't count, since the crystal absorbs at or near those wavelengths.", "Sunlight (AM1.5G) offers 9.7 mA/cm² above the band gap of 2.25 eV, of which a film 500 nm thick on a mirror, with no reflection at its front, absorbs 6.8. With only the radiative loss of a perfect absorber with that gap, a film's efficiency would be 12.1%.", "A weaker band lies below the main absorption, and the onset at 1 per μm may be either's.", "The remaining notes are on the crystal's structure and ground state.", "Its volume ends 7% smaller than in the measured structure from which it began. The calculation leaves out thermal and zero-point expansion.", "In our tests on crystals of molecules, so narrow a gap in r²SCAN+rVV10 was typically 25 to 40% narrower than HSE06's, which may itself be too narrow."]}, "run_times": {"this_property": ["HSE06 single point with band energies (56 atoms, 16 k-points, bands at 1 k-point): 14 s on 32 vCPUs (AMD EPYC).", "r²SCAN+rVV10 single point with independent-particle optics (56 atoms, 30 k-points, 15-point k-mesh for the optics, 227 bands, k·p interpolation between the k-points): 28 s on 16 vCPUs (AMD EPYC).", "r²SCAN+rVV10 single point with independent-particle optics (56 atoms, 30 k-points, 1 k-point for the optics, 74 empty bands): 20 s on 16 vCPUs (AMD EPYC).", "Together these used 20 vCPU-minutes."]}}